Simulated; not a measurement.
{"formula": "Y2MgZn2", "space_group": "P4/mbm", "property": "plasma frequency and Fermi velocity", "method": {"name": "r²SCAN", "program": "The DFT code and BoltzTraP2 26.3.1", "known_error": "In our tests on 28 metals, its plasma frequencies missed the measured ones by 13% in the median and were mostly too high, most of all in the magnets Fe and FeSn, at 1.7 and 2.6 times the measured."}, "notes": ["BoltzTraP2 interpolated the bands from 588 irreducible k-points. The sums over the Fermi surface are at 300 K, without spin–orbit coupling. The plasma frequency is Drude's, unscreened. All electrons are taken to have one mean free path λ, which isn't calculated. Correlations that make electrons heavier are left out."], "values": {"plasma_frequency_eV": 3.34, "rms_fermi_velocity_1e5_m_per_s": 3.95, "resistivity_times_mean_free_path_1e-16_ohm_m2": 18.3, "lowest_plasma_frequency_eV": 2.52, "highest_plasma_frequency_eV": 4.57, "resistivity_times_mean_free_path_along_best_axis_1e-16_ohm_m2": 9.68, "resistivity_times_mean_free_path_along_worst_axis_1e-16_ohm_m2": 33.0}, "structure": {"cell": {"a": 7.694, "c": 3.931}, "sites": [["Y", "4g", 0.1695, 0.6695, 0], ["Mg", "2b", 0, 0, 0.5], ["Zn", "4h", 0.3753, 0.8753, 0.5]], "relaxed_in": "r²SCAN", "starting_structure": "a calculated one from the Alexandria database"}, "ground_state": {"method": "r²SCAN", "program": "dft", "energy_above_hull_meV_per_atom": 5, "magnetic_order": "none"}, "notes_on_the_results": {"notes": ["The plasma frequency is 2.52 eV in the ab plane and 4.57 along c, with a root mean square of 3.34. On their own k-mesh, these sums have 0.64 states per eV and atom at the Fermi level.", "The resistivity times λ is 33.0 × 10⁻¹⁶ Ω m² in the ab plane and 9.68 along c, with a harmonic mean of 18.3."]}, "run_times": {"this_property": ["r²SCAN single point with band energies (10 atoms, 180 k-points, bands at 42 k-points): 9 s on 4 vCPUs (AMD EPYC).", "r²SCAN single point with band energies, 6 runs (10 atoms, 180 k-points): from 7 s (bands at 100 k-points) to 18 s (bands at 588 k-points) on 16 vCPUs (AMD EPYC), summing to 73 s.", "BoltzTraP2, band interpolation and Boltzmann transport, 4 runs (10 atoms, 8 bands): from 3 s (42 irreducible k-points) to 8 s (588 irreducible k-points) on 4 vCPUs (AMD EPYC), summing to 18 s.", "Together these used 21 vCPU-minutes."]}}